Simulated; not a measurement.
{"formula": "Sn3Br5F", "space_group": "C2/m", "property": "Bader charges", "method": {"name": "r²SCAN+rVV10, with Bader's analysis of the density", "program": "our DFT code", "known_error": "In our tests on over 100 crystals, our DFT code's and VASP's mean charges of an element differed by 0.01 e in the median, and by about 0.3 e at most, in perchlorates, where our DFT code's match a calculation with all the electrons."}, "notes": ["Sites are numbered by element in the order of the structure's list, and are given only where an element's atoms differ by 0.05 e or more.", "A Bader charge is not an oxidation state: in a salt it's usually smaller, and in an alloy it also counts how the atoms share the space.", "Our own script averages the atoms' charges, and gives any maximum of the density on a bond between two like atoms of a non-metal or metalloid to those atoms.", "The values leave out spin–orbit coupling.", "The remaining notes are on the crystal's structure and ground state.", "The gap of a halide in r²SCAN+rVV10 is typically 25 to 35% too narrow, by our tests."], "caution": "The crystal's structure or ground state is in some doubt; see the notes after the results.", "values": {"mean_charges_e": {"Sn": 1.28, "Br": -0.61, "F": -0.81}, "charges_of_unlike_sites_e": {"Sn1": 1.33, "Sn2": 1.36, "Sn3": 1.31, "Sn4": 1.19}, "mean_basin_volumes_Å3": {"Sn": 23.7, "Br": 38.6, "F": 18.5}}, "structure": {"cell": {"a": 12.759, "b": 9.795, "c": 9.748, "beta": 108.75}, "sites": [["Sn", "2a", 0, 0, 0], ["Sn", "2c", 0, 0, 0.5], ["Sn", "4i", 0.2582, 0, 0.3755], ["Sn", "4i", 0.3452, 0, 0.8283], ["Br", "4g", 0, 0.2926, 0], ["Br", "4i", 0.2409, 0, 0.0847], ["Br", "4i", 0.4715, 0, 0.6581], ["Br", "8j", 0.1801, 0.1985, 0.6351], ["F", "4i", 0.0718, 0, 0.2898]], "relaxed_in": "r²SCAN+rVV10", "starting_structure": "a calculated one from the Alexandria database"}, "ground_state": {"method": "r²SCAN+rVV10", "program": "our DFT code", "energy_above_hull_meV_per_atom": 122, "magnetic_order": "none"}, "notes_on_the_results": {"notes": ["The remaining notes are on the crystal's structure and ground state.", "The crystal's relaxation moved far from the starting structure."]}, "run_times": {"this_property": ["Our DFT code, r²SCAN+rVV10 single point with Bader charges (18 atoms, 75 k-points): 22 s on 16 vCPUs (Intel Xeon)."]}}